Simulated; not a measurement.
{"formula": "YZr2Rh", "space_group": "P4mm", "property": "optical response and colour of a metal", "method": {"name": "r²SCAN", "program": "dft", "known_error": "In our tests on 21 metals, its reflectance near 633 nm missed the measured one by 4 percentage points in the median, but by 19 to 28 in copper, TiN and AuAl₂, and in an earlier test by 38 in VN."}, "notes": ["The spectrum is that of independent particles, without local fields or spin–orbit coupling. The free electrons' damping isn't calculated, but taken as 0.1 eV. The transitions between bands are smeared by 0.1 eV, and their lifetimes, which would smooth peaks and dips, are left out.", "A reflectance is a flat surface's at normal incidence, and the colour is that of its mirror reflection in daylight. They and ε are means over polarisations. The film is free-standing and has that mean ε, and the sunlight is AM1.5G. The sphere is far smaller than the wavelength, and a value for a range is a mean over photon energy.", "These are the figures of the magnetic order that is given, and can change much with that order. The plasma energy and colour can be far off if the moments are false.", "The lowest plasmon is taken as the first energy at which ε₁ rises through zero with an ε₂ under 2, or under 5 if that zero is sharp. The strongest peak of energy loss can lie far higher. Over 8 eV ε₁ often grazes zero, so the plasmon can be many eV wide, and another zero could have counted. Its energy hasn't been tested against measurement."], "caution": "The crystal's structure or ground state is in some doubt; see the notes after the results.", "structure": {"cell": {"a": 3.365, "c": 7.848}, "sites": [["Y", "1a", 0, 0, 0], ["Zr", "1a", 0, 0, 0.4218], ["Zr", "1b", 0.5, 0.5, 0.6833], ["Rh", "1b", 0.5, 0.5, 0.2333]], "relaxed_in": "r²SCAN", "starting_structure": "a calculated one from the Alexandria database"}, "values": {"unscreened_plasma_energy_of_free_electrons_eV": 3.75, "least_unscreened_plasma_energy_over_polarisations_eV": 3.11, "polarisation_of_plasmon_and_onset": "across c", "lowest_plasmon_eV": 11.9, "interband_onset_eV": null, "reflectance_percent": {"450 nm": 53, "550 nm": 56, "633 nm": 61, "650 nm": 61}, "permittivity_at_633_nm": {"ε1": -6.1, "ε2": 21}, "interband_ε2": {"0.5 eV": 71, "0.75 eV": 45, "1 eV": 37, "1.25 eV": 34, "1.5 eV": 33, "2 eV": 21, "3 eV": 11, "5 eV": 8.9}, "plasmonic_quality_−ε1/ε2_at_633_nm": 0.29, "colour_CIELAB": {"L*": 80, "a*": 3, "b*": 5, "C*": 6}, "sunlight_absorbed_by_an_opaque_piece_percent": 40, "daylight_through_a_10_nm_film_percent": 26, "width_of_hyperbolic_range_eV": 0.0, "absorption_of_a_small_sphere_in_water_um2_per_um3": {"400 to 700 nm": 17, "700 to 1350 nm": 4.3}, "mean_interband_ε2_from_800_to_2500_nm": 42}, "ground_state": {"method": "r²SCAN", "program": "dft", "energy_above_hull_meV_per_atom": 122, "magnetic_order": "ferromagnetic", "kind_of_order_is_decided_in_this_method": false}, "notes_on_the_results": {"notes": ["The free electrons' plasma energy is 3.75 eV (4.0 across c and 3.1 along c). The plasmon is given for light polarised across c, where the crystal conducts best. That polarisation's ε₁ first rises through zero at 3.59 eV, but with an ε₂ of 11 that is too damped to count as a plasmon. The lowest zero that is sharp, or has little loss, is the plasmon at 11.90 eV.", "For light polarised across c, the ε₂ of the transitions between bands is already over 1 at 0.3 eV, the lowest energy that is looked at, so no onset is given. A clear window, in which it stays under 1 just above the plasmon, is looked for only where the plasmon lies under 5 eV.", "At 633 nm, depending on the polarisation, it reflects 62% across c and 59% along c, a contrast of 3 points.", "The absorption of a small sphere of it in water has no strong, clear peak between 0.5 and 5 eV, but rises to 58 μm² per μm³ by 5 eV. The sphere's plasmon needs ε₁ near −3.5 and a small ε₂.", "From 0.76 eV to 1.40 eV, ε₁ is negative for one polarisation and positive for another, and that is the widest of several such stretches. But to count as hyperbolic it has to be larger in size than ε₂ in both, and no such range is 0.05 eV wide. Within that stretch it comes nearest at 0.84 eV, where ε is −11 + 47i across c and 6.9 + 44i along c.", "The remaining notes are on the crystal's structure and ground state.", "The magnetic order is undecided, since the lowest states are too close to rank with confidence. DFT often gives a metal weak moments that the real one lacks, so this one's may not be real."]}, "run_times": {"this_property": ["r²SCAN single point with independent-particle optics (4 atoms, 2,352 k-points, 1,176-point k-mesh for the optics, 74 bands, k·p interpolation between the k-points, spin-polarised): 4.0 min on 4 vCPUs (Intel Xeon)."]}}